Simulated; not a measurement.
{"step": "Nb(CH2)(CH3)2Cl2* → Nb(CH3)2Cl2* + CH2*", "face": "NbSi₂(10-12)", "about": "Part of a network of reactions for the thermal atomic layer deposition of NbSi2 on itself. The slab was cut from the crystal at rev-vdW-DF2's lattice (a = 4.810, c = 6.607 Å), and is 7.6 Å thick, with its lowest 52% of atoms held and Si outermost. In rev-vdW-DF2 it had the lowest surface energy, by only 1 to 3%, of 24 endings of 6 low-index faces that aren't polar, each in its smallest cell, at chemical potentials midway between those of the film's equilibria with its two neighbouring solids. In rev-vdW-DF2's tests of this slab with Cl, CO and an adatom, a finer k-mesh than the energies' moved an energy of adsorption by up to 0.006 eV (0.5%), a wider cell (where the site was the same) by 0.01 eV (1.0%), and more held layers by 0.03 eV (2.5%), where the percentages are of those energies' mean size.", "method": "Plane-wave PAW DFT in our DFT code. rev-vdW-DF2 made the structures and vibrations, from starts that learned potentials proposed, and r²SCAN+rVV10, optB88-vdW and RPBE are single points on those structures. optB88-vdW is close kin to rev-vdW-DF2, so their agreement shows little, and RPBE has no dispersion, so it binds large fragments too weakly. A star marks what is adsorbed. Each fragment is alone in its cell on a clean face, where a film that grows is crowded and rough. Energies are electronic, with no zero-point energy unless they say so. The slab is Nb27Si60, with its lowest 45 atoms held, in a cell of 1.53 nm² by 25 Å, with a dipole correction. Its k-mesh is 2×2 shifted for structures and 3×3 shifted for energies, which are extrapolated from a Gaussian smearing of 0.2 eV. Each energy had a search for lower electronic states. rev-vdW-DF2's also tested for a magnet, and the other methods have spin only where it found one. Wavenumbers are with the slab held still, so by the reduced mass the stretch of a bond to one of its atoms is too low, by up to about half where that atom is much the lighter. Reactants and products are each at their lowest found, and apart, from runs that aren't among those timed here. Atoms count as bonded within 1.22 times the sum of their covalent radii plus 0.1 Å, and hollows of different stacking aren't told apart.", "search": "The learned potential PET-MAD began 18 scans and 40 guesses with the bonds half made, and refined the lowest, which it also tried at 24 other places. Another learned potential climbed from 32 copies of the lowest tops. A second search began from a low pose of Nb(CH2)(CH3)2Cl2* that DFT had relaxed. DFT tried 3 of the lowest paths, and a lower one may exist. Moves between sites and conformers are taken to be faster than the step. One calculator jumped between all these structures, which is the likely cause of any warning on its trajectory's energy.", "known_errors": ["Against 15 barriers of small molecules on Ru, Rh, Ir and NiAl, derived from measurements (three are those of functionals that match molecular beams, one of them RPBE), the mean absolute error was 0.41 eV (46% of the mean size) in rev-vdW-DF2, 0.50 (55%) in r²SCAN+rVV10, 0.35 (39%) in optB88-vdW and 0.16 (18%) in RPBE. On average rev-vdW-DF2 put the 7 from the gas 0.56 eV (77%) too low, the 5 splittings on the surface 0.29 eV (31%) too low and the 3 recombinations 0.28 eV (22%) too high. In rev-vdW-DF2, 29 differences between them of over 0.2 eV (0.87 on average) were 58% off, and 86% had the right sign. So rev-vdW-DF2 missed our pass mark (0.2 eV and 25%, with differences under 50% off and 85% right in sign). RPBE met it. Trends between faces are barely tested. No measured case had a halogen, a precursor or a large ligand, or was on Mo or a silicide.", "In all 26 whole reactions that were checked against tabulated enthalpies (of metal halides, carbonyls and RuO₄), all four methods put the way from the gaseous precursor to the film too far uphill, by a mean 1.6 to 1.9 eV a molecule (47% to 57% of the mean size). Their spread doesn't show this error, and how it's shared among the steps is unknown.", "A random 162 steps were searched again on PET-MAD alone, about three times as hard and from another seed. In rev-vdW-DF2 its top was over 0.1 eV lower (about 14% of a typical barrier) in 24, and that much higher in 11. Only 10 of the lower ones were converged saddles that lead to the products, and those were at most 0.5 eV lower.", "As a test of the program alone, VASP made r²SCAN+rVV10 single points on the same structures for 1099 steps of smaller fragments without spin. Its barriers differed from our DFT code's by a mean 0.004 eV (0.6% of their mean size), and by at most 0.03."], "outcome": "The top is a saddle that was converged on DFT's forces, with a negative curvature along its mode. DFT relaxations from its two sides gave the structures before and after it. Those could stop at 0.05 eV/Å, so either may be a shelf and no true minimum.", "top_above_the_reactants_eV": {"r²SCAN+rVV10": 1.36, "optB88-vdW": 1.15, "RPBE": 1.41}, "reaction_energy_eV": {"rev-vdW-DF2": -0.67, "r²SCAN+rVV10": -0.7, "optB88-vdW": -0.71, "RPBE": -0.3, "range": "0.41 eV, 69% of their mean size (0.04 eV without RPBE)", "signs": "agree"}, "rates": {"about": "By transition-state theory, at kT/h over the highest in free energy of the top and the two sides, with no tunnelling, diffusion or count of equivalent paths. Where two fragments meet, a constant is per site, and is to be multiplied by both coverages. The adsorbate's atoms vibrate harmonically on a rigid slab, with imaginary modes and those under 50 cm⁻¹ raised to that, which understates the entropy of what is loosely bound.", "°C": [200, 300, 400], "forward": {"rev-vdW-DF2_zero_point_change_to_the_top_eV": 0.0, "rev-vdW-DF2_prefactor_over_the_top_at_300_°C_per_s": "4.8e+12", "log10_rate_constant_per_s": {"rev-vdW-DF2": [-0.4, 2.0, 3.6], "r²SCAN+rVV10": [-1.9, 0.7, 2.5], "optB88-vdW": [0.4, 2.6, 4.1], "RPBE": [-2.3, 0.3, 2.2], "range": [2.7, 2.3, 1.9], "range_without_RPBE": [2.3, 1.9, 1.6]}}, "backward": {"rev-vdW-DF2_zero_point_change_to_the_top_eV": -0.02, "rev-vdW-DF2_prefactor_over_the_top_at_300_°C_per_s": "1.2e+13", "log10_rate_constant_per_s": {"rev-vdW-DF2": [-6.9, -3.4, -0.9], "r²SCAN+rVV10": [-8.8, -5.0, -2.2], "optB88-vdW": [-6.5, -3.1, -0.6], "RPBE": [-4.9, -1.7, 0.5], "range": [3.9, 3.3, 2.7], "range_without_RPBE": [2.3, 1.9, 1.6]}}}, "in_rev-vdW-DF2": {"apart": {"Nb(CH2)(CH3)2Cl2*": "Nb to 2 Nb and 4 Si; C to 1 Nb and 1 Si; H to 1 Nb; C to 1 Si; Cl to 1 Nb; Cl to 1 Si", "Nb(CH3)2Cl2*": "Nb to 3 Nb and 3 Si; C to 1 Si; Cl to 1 Nb; Cl to 2 Nb", "CH2*": "C to 1 Nb and 2 Si; H to 1 Nb"}, "along_the_path": {"before": {"eV_against_the_top_on_the_structures_mesh": -0.9, "parting_Nb1–C2_Å": 2.46, "bonded": "Nb to 3 Nb and 3 Si; C to 1 Nb and 1 Si; C to 1 Si; Cl to 1 Nb (×2)"}, "top": {"eV_against_the_top_on_the_structures_mesh": 0.0, "parting_Nb1–C2_Å": 3.78, "bonded": "Nb to 3 Nb and 3 Si; C to 1 Nb and 1 Si; C to 1 Si; Cl to 1 Nb (×2)"}, "after": {"eV_against_the_top_on_the_structures_mesh": -0.88, "parting_Nb1–C2_Å": 3.97, "bonded": "Nb to 3 Nb and 3 Si; C to 1 Nb and 1 Si; C to 1 Si; Cl to 1 Nb (×2)"}}, "at_the_top": {"bonds_to_the_slab_Å": {"Nb1–Si(s)": [2.46, 2.56, 3.16], "Nb1–Nb(s)": [3.23, 3.25, 3.42], "C2–Si(s)": [1.99], "C2–Nb(s)": [2.36], "C9–Si(s)": [1.95], "Cl13–Nb(s)": [2.61], "Cl14–Nb(s)": [2.59]}, "own_bonds_Å": {"Nb1–C5": 2.22, "Nb1–C9": 2.68, "Nb1–Cl13": 2.54, "Nb1–Cl14": 2.44}, "bader_charge_e": -1.7, "bader_charges_e": {"Nb1": 1.33, "C2": -0.91, "C5": -0.38, "C9": -0.7, "Cl13": -0.6, "Cl14": -0.59}, "work_function_eV": {"clean": 4.98, "with_it": 4.74}, "d_band_centre_of_the_bonded_atoms_when_clean_eV": 0.62, "largest_move_of_a_slab_atom_Å": 0.48, "wavenumbers_cm-1": "89i 72 87 97 114 141 156 176 178 188 222 232 236 249 253 286 305 460 467 475 577 598 652 683 731 736 814 1143 1216 1329 1351 1371 1386 1405 2875 2913 2935 2937 2989 3007 3013 3022", "structure_Å": "Nb1 0.00 0.00 1.21; C2 3.74 -0.52 1.17; H3 3.20 -0.67 2.12; H4 4.82 -0.69 1.34; C5 -0.15 0.29 3.41; H6 -0.59 -0.58 3.92; H7 0.84 0.51 3.86; H8 -0.79 1.16 3.57; C9 0.55 -2.49 2.03; H10 1.45 -3.13 2.00; H11 0.83 -1.64 2.69; H12 -0.29 -3.01 2.51; Cl13 -2.28 -1.09 1.54; Cl14 0.83 2.28 1.49; Si(s) 0.19 -0.36 -1.93; Nb(s) 1.18 1.99 -1.05; Nb(s) -2.09 -1.53 -1.03; Nb(s) 2.45 -0.79 -0.78; Si(s) -1.42 1.14 -0.44; Si(s) 0.29 -2.30 0.11; Si(s) 3.63 1.23 0.23"}}, "doubts": ["Some of these results are doubtful; see the notes after them."], "notes_on_the_results": {"doubts": ["Nb(CH2)(CH3)2Cl2* is 0.21 eV higher in rev-vdW-DF2 in the lowest pose found with no bond past the usual limit.", "Nb(CH3)2Cl2* moves an atom of the slab by 1.51 Å, so it doesn't simply lie on the face as that was cut."]}, "run_times": ["a search for a fragment's poses with the learned potential PET-MAD (101 atoms): 1,229 s on 16 vCPUs (Intel Xeon).", "a search for a step's saddles with the learned potential PET-MAD, 2 runs (101 atoms): 1,769 to 1,871 s each on 16 vCPUs (AMD EPYC).", "rev-vdW-DF2 search for a saddle and its ends in our DFT code, with the learned potential PET-MAD choosing the steps, 3 runs (101 atoms): 518 to 2,721 s each on 16 vCPUs (AMD EPYC, Intel Xeon).", "rev-vdW-DF2 relaxation of a slab in our DFT code (87 atoms): 33 s on 16 vCPUs (AMD EPYC).", "rev-vdW-DF2 single point on a slab in our DFT code, with a search for lower electronic states, 3 runs (87 to 101 atoms): 16 to 227 s each on 16 vCPUs (AMD EPYC).", "r²SCAN+rVV10 single point on a slab in our DFT code, with a search for lower electronic states, 2 runs (87 to 101 atoms): 89 to 314 s each on 16 vCPUs (AMD EPYC, Intel Xeon).", "optB88-vdW single point on a slab in our DFT code, with a search for lower electronic states, 2 runs (87 to 101 atoms): 48 to 62 s each on 16 vCPUs (AMD EPYC).", "RPBE single point on a slab in our DFT code, with a search for lower electronic states, 2 runs (87 to 101 atoms): 24 to 49 s each on 16 vCPUs (AMD EPYC).", "searches for saddles and their ends with a learned potential, and not DFT (101 atoms): 13 s on one shared H100.", "rev-vdW-DF2 force constants of an adsorbate by finite differences in our DFT code, 3 runs (101 atoms): 685 to 721 s each on 16 vCPUs (AMD EPYC, Intel Xeon)."]}